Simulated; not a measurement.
{"formula": "Ca2Sn", "space_group": "Fm-3m", "property": "orbital make-up of the electronic states", "method": {"name": "r²SCAN, with Löwdin's projections of the states", "program": "our DFT code", "known_error": "In our tests on 61 crystals, our DFT code and VASP agreed within 0.05 eV on a centre and 1 point on a share nine times in ten, but another choice of orbitals often changes a share by 10 to 60% of itself, and typically moves a centre by 0.1 eV, or by 0.3 for an early metal's d and 0.7 for a metal's p."}, "notes": ["Our DFT code projects the states on free atoms' orbitals, made orthogonal by Löwdin's method, and our own script averages over energy, so counts and shares are approximate.", "A shell's centre is the mean energy of the middle 80% of its filled states, over all its element's atoms, and its marks are the means around their 10% and 90% points. Its count includes its share of the bonds, so a formally empty shell has one too.", "Energies are from the valence-band top, and states are counted down to −17 eV. A shell may have gaps between its marks, so its centre is a mean and needn't be a level. Weight in a distant band can pull a mark far out, and the centre too.", "The shares of the highest filled and the lowest empty state are means over any states that are degenerate with them. Those within 0.3 eV can differ, since a flatter band nearby can outweigh that state.", "The rest of the states lies in shells that aren't named, such as most elements' outer s, or in no orbital, as between the atoms. Most metals' empty p shells aren't projected on, so their neighbours' counts and shares take in part of that weight.", "The empty d shell of Ca is projected on for the shares, and not for the counts.", "The d shell of Ca is wide enough to take in part of the neighbours' states, so its weight in the filled states can be too high.", "These states are calculated without spin–orbit coupling, which would split Sn 5p.", "The remaining notes are on the crystal's structure and ground state.", "With spin–orbit coupling a gap in r²SCAN is usually too narrow, so it needn't be nearer the real one than the gap without."], "caution": "The crystal's structure or ground state is in some doubt; see the notes after the results.", "structure": {"cell": {"a": 7.544}, "sites": [["Ca", "8c", 0.25, 0.25, 0.25], ["Sn", "4a", 0, 0, 0]], "relaxed_in": "r²SCAN", "starting_structure": "a calculated one from the Alexandria database"}, "values": {"filled_shells": {"Sn 5s": {"electrons_per_atom": 1.7, "centre_eV": -6.1, "lower_mark_eV": -6.4, "upper_mark_eV": -5.1}, "Sn 5p": {"electrons_per_atom": 4.6, "centre_eV": -0.56, "lower_mark_eV": -1.6, "upper_mark_eV": 0.0}}, "shares_within_0.3_eV_of_the_valence_band_top_percent": {"Sn 5p": 70, "Ca 3d": 26, "the rest": 4}, "shares_within_0.3_eV_of_the_conduction_band_bottom_percent": {"Ca 3d": 71, "Sn 5s": 3, "Sn 5p": 2, "the rest": 24}, "shares_of_the_highest_filled_state_percent": {"Sn 5p": 65, "Ca 3d": 34, "the rest": 2}, "shares_of_the_lowest_empty_state_percent": {"Ca 3d": 66, "Sn 5s": 5, "the rest": 29}}, "ground_state": {"method": "r²SCAN", "program": "our DFT code", "energy_above_hull_meV_per_atom": 12, "magnetic_order": "none"}, "notes_on_the_results": {"notes": ["The remaining notes are on the crystal's structure and ground state.", "The crystal lies 12 meV per atom above another structure of this formula, one from the Materials Project in space group Pnma.", "At its size, the gap in r²SCAN is typically 20 to 40% too narrow, by our tests, and can be under half the real one."]}, "run_times": {"this_property": ["Our DFT code, r²SCAN single point with density of states, 2 runs (3 atoms, 7×7×7 k-mesh, 13×13×13 k-mesh for the density of states): 5 to 7 s each on 4 vCPUs (AMD EPYC).", "Of these, the runs added for the analysis of the shells (methods run: r²SCAN) used 28 vCPU-seconds.", "Of these, the runs added for the analysis of the band edges (methods run: r²SCAN) used 20 vCPU-seconds.", "A calculation may also rest on runs that weren't added for it."]}}